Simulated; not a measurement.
{"material": "amorphous Si₆₀Ca₂₉Mg₁₁ oxynitride with 53% N", "family": "silicate glasses and oxynitrides", "design": {"base": "Si", "second": "Ca", "second_percent": 29, "third": "Mg", "third_percent": 11, "fourth": null, "fourth_percent": 0, "nitrogen": 53}, "nominal_atomic_percent": {"Ca": 12.8, "Mg": 4.86, "N": 29.6, "O": 26.25, "Si": 26.49}, "method": "One cell of this glass, which learned potentials quenched from the melt and DFT then relaxed. One cell's values scatter about the glass's. Springs kept the hot anions from pairing. So fast a quench leaves more disorder than a real glass has, and the composition may really crystallise or unmix. VASP then calculated the cells in r²SCAN+rVV10 at one k-point, without spin. A cell counts as relaxed if no force is over 0.15 eV/Å. A learned potential proposes how the ions follow a strain or a field, and directions in which it slides are pinned. That can leave one cell's modulus a fifth too high. The moduli are Voigt's averages, an upper bound. Neighbours are counted within 1.32 times the cation's usual distance to its three nearest anions, and their means are over the cations. The mean bond length averages each kind of bond's median. The formation energy is from the elements' crystals and molecules, whose runs had their own cutoff and k-meshes, with no correction. The electrons' responses are plain r²SCAN's. The spectrum is of independent electrons on a finer mesh, with the empty bands raised by HSE06's shift. Tauc's line is fitted where α is 30,000 to 200,000 per cm, and no gap is given where it ends well below the cells' lowest transitions. The index is at 633 nm, from ε∞ in a finite field, with that spectrum's dispersion.", "check_against_measurements": {"summary": "Against measurements on dense films and bulk glasses of oxides and oxynitrides, this method's mean error, and its root-mean-square error in a change, were: density 1% low and 5% (45 cases); Young's modulus 18% low and 21% (29 cases); index 1% high and 3% (34 cases); dielectric constant κ 3% low and 37% (76 cases); Tauc gap 13% low and 23% (31 cases, and 1 with no value). Over amorphous materials of all sorts, they were 1% high and 2% for 50 bond lengths, and 1% high and 13% for 53 coordination numbers. No formation energy or thermal conductivity was compared.", "properties": {"density": {"bar": "met", "least_change_taken_as_resolved": "12%"}, "Young's modulus": {"bar": "missed, with an error in a change of 21% (23% among films), against a bar of 11% and 64% for predicting no change", "least_change_taken_as_resolved": "26%"}, "refractive index": {"bar": "missed, with an error in a change of 4.1% among films, against a bar of 3.5% and 19% for predicting no change", "least_change_taken_as_resolved": "7%"}, "dielectric constant κ": {"bar": "missed, with an error in a change of 37% (45% among films), against a bar of 15% and 90% for predicting no change", "least_change_taken_as_resolved": "45%"}, "Tauc gap": {"bar": "missed, with an error in a change of 23%, against a bar of 9% and 39% for predicting no change", "least_change_taken_as_resolved": "26%"}, "mean bond length": {"bar": "missed, with an error in a change of 2.7% among films, against a bar of 2% and 22% for predicting no change", "least_change_taken_as_resolved": "4%"}, "mean coordination number": {"bar": "missed, with an error in a change of 13% (15% among films), against a bar of 10% and 69% for predicting no change", "least_change_taken_as_resolved": "17%"}}}, "atoms_in_the_cell": {"Ca": 13, "Mg": 5, "N": 30, "O": 27, "Si": 27}, "density_g_per_cm3": 2.944, "youngs_modulus_gpa": 128.116, "mean_coordination": 4.533, "mean_bond_length_angstrom": 1.997, "formation_energy_ev_per_atom": -2.121, "bulk_modulus_gpa": 99.59, "shear_modulus_gpa": 49.828, "failures": [], "structure_from_the_learned_potential": {"cubic_cell_side_angstrom": 10.844, "positions_angstrom": {"Ca": [[4.348, 5.222, 5.058], [10.047, 4.185, 0.115], [10.313, 0.073, 9.318], [6.337, 5.273, 9.768], [5.772, 10.658, 2.261], [10.212, 3.679, 3.593], [4.637, 8.348, 6.807], [2.882, 10.381, 0.372], [6.532, 1.729, 10.238], [1.02, 7.205, 8.879], [8.375, 8.245, 7.19], [3.943, 1.143, 4.615], [6.613, 2.651, 3.315]], "Mg": [[0.816, 1.488, 6.06], [9.638, 7.3, 4.079], [1.464, 9.516, 3.664], [3.235, 5.718, 0.814], [3.739, 4.654, 8.238]], "N": [[4.388, 2.575, 2.799], [6.396, 9.895, 6.712], [4.937, 6.868, 0.127], [9.674, 5.874, 2.428], [10.476, 6.802, 10.712], [7.689, 4.555, 3.296], [0.973, 3.775, 9.592], [10.525, 8.345, 2.467], [0.442, 10.483, 5.252], [9.379, 0.095, 3.072], [3.364, 2.669, 9.024], [3.155, 5.008, 3.157], [7.305, 1.915, 6.986], [3.717, 8.783, 9.009], [3.106, 3.637, 0.789], [4.981, 7.441, 4.622], [7.769, 10.788, 9.159], [9.617, 3.304, 8.042], [4.426, 2.396, 6.463], [8.751, 4.391, 6.036], [9.731, 1.914, 5.324], [6.499, 9.309, 0.583], [8.639, 5.989, 8.611], [6.783, 7.04, 2.361], [2.331, 7.659, 3.85], [1.503, 2.533, 2.977], [10.087, 2.2, 1.402], [9.225, 10.368, 0.602], [0.997, 10.663, 1.94], [7.687, 6.756, 5.046]], "O": [[6.256, 0.71, 4.408], [2.726, 5.486, 6.657], [8.033, 5.753, 0.387], [0.904, 5.378, 4.625], [1.662, 1.577, 0.223], [5.828, 3.538, 0.479], [8.572, 10.311, 5.512], [4.515, 8.567, 2.139], [7.387, 1.405, 1.56], [1.337, 6.195, 1.835], [5.81, 3.955, 8.117], [4.984, 6.536, 8.244], [6.877, 9.172, 3.973], [0.619, 1.418, 7.981], [3.565, 9.909, 4.038], [1.831, 8.854, 7.052], [10.452, 7.92, 5.666], [10.258, 9.324, 7.746], [6.277, 4.089, 5.463], [0.084, 5.669, 7.225], [1.466, 9.928, 9.513], [8.306, 8.235, 9.809], [1.11, 3.445, 6.615], [5.377, 0.878, 8.493], [2.874, 6.137, 9.648], [3.072, 0.235, 7.523], [4.626, 1.132, 0.572]], "Si": [[2.275, 2.916, 10.269], [3.98, 1.593, 7.913], [2.518, 9.727, 8.323], [0.848, 1.537, 1.722], [4.148, 7.229, 9.488], [4.581, 2.696, 1.078], [9.402, 4.974, 7.542], [7.621, 5.05, 4.925], [0.292, 9.174, 6.391], [5.959, 3.049, 6.796], [10.686, 6.93, 1.549], [2.887, 3.432, 2.592], [1.935, 6.114, 3.418], [9.741, 0.302, 4.723], [8.925, 6.756, 10.09], [1.248, 5.051, 6.225], [6.563, 7.546, 4.025], [6.795, 0.314, 7.807], [6.961, 10.309, 5.168], [7.99, 5.802, 2.144], [3.864, 8.326, 3.692], [10.292, 9.897, 1.944], [7.835, 9.686, 10.501], [5.773, 7.906, 1.173], [8.826, 2.67, 6.557], [8.93, 0.976, 1.64], [0.454, 2.992, 8.217]]}}, "structure_relaxed_by_dft": {"cubic_cell_side_angstrom": 10.832, "positions_angstrom": {"Ca": [[4.351, 5.194, 5.065], [10.036, 4.194, 0.143], [10.312, 0.036, 9.321], [6.332, 5.263, 9.751], [5.757, 10.65, 2.262], [10.204, 3.673, 3.592], [4.632, 8.3, 6.788], [2.907, 10.387, 0.358], [6.519, 1.747, 10.216], [0.986, 7.234, 8.855], [8.382, 8.235, 7.171], [3.946, 1.14, 4.626], [6.612, 2.649, 3.31]], "Mg": [[0.812, 1.486, 6.067], [9.634, 7.268, 4.077], [1.487, 9.52, 3.661], [3.218, 5.722, 0.815], [3.732, 4.675, 8.235]], "N": [[4.385, 2.576, 2.804], [6.376, 9.88, 6.699], [4.938, 6.855, 0.126], [9.675, 5.828, 2.4], [10.456, 6.804, 10.693], [7.674, 4.558, 3.284], [0.954, 3.766, 9.604], [10.494, 8.313, 2.473], [0.441, 10.461, 5.247], [9.373, 0.088, 3.064], [3.361, 2.691, 9.018], [3.134, 4.993, 3.188], [7.297, 1.897, 6.966], [3.771, 8.8, 8.98], [3.101, 3.644, 0.797], [4.986, 7.412, 4.604], [7.761, 10.789, 9.149], [9.58, 3.307, 8.044], [4.421, 2.415, 6.457], [8.748, 4.385, 6.016], [9.715, 1.907, 5.309], [6.467, 9.318, 0.568], [8.614, 6.005, 8.582], [6.801, 7.043, 2.343], [2.331, 7.658, 3.841], [1.491, 2.524, 2.981], [10.075, 2.193, 1.402], [9.201, 10.339, 0.607], [0.999, 10.637, 1.932], [7.693, 6.752, 5.032]], "O": [[6.252, 0.716, 4.401], [2.718, 5.484, 6.642], [8.026, 5.737, 0.372], [0.875, 5.383, 4.623], [1.674, 1.575, 0.232], [5.834, 3.555, 0.485], [8.565, 10.291, 5.507], [4.523, 8.558, 2.139], [7.369, 1.4, 1.55], [1.346, 6.195, 1.827], [5.832, 3.937, 8.118], [4.948, 6.496, 8.238], [6.86, 9.165, 3.959], [0.581, 1.408, 7.986], [3.584, 9.895, 4.047], [1.855, 8.839, 7.034], [10.444, 7.895, 5.663], [10.271, 9.285, 7.747], [6.285, 4.071, 5.45], [0.077, 5.666, 7.229], [1.478, 9.873, 9.508], [8.274, 8.229, 9.793], [1.097, 3.44, 6.623], [5.365, 0.886, 8.476], [2.833, 6.181, 9.656], [3.053, 0.259, 7.52], [4.627, 1.155, 0.566]], "Si": [[2.271, 2.923, 10.263], [3.971, 1.616, 7.907], [2.542, 9.715, 8.31], [0.847, 1.524, 1.723], [4.138, 7.235, 9.487], [4.578, 2.717, 1.086], [9.378, 4.971, 7.529], [7.618, 5.046, 4.913], [0.31, 9.151, 6.376], [5.965, 3.039, 6.789], [10.674, 6.912, 1.541], [2.874, 3.426, 2.603], [1.93, 6.113, 3.423], [9.735, 0.295, 4.713], [8.905, 6.753, 10.069], [1.234, 5.048, 6.221], [6.567, 7.535, 4.008], [6.784, 0.312, 7.791], [6.949, 10.294, 5.161], [7.986, 5.787, 2.128], [3.867, 8.307, 3.686], [10.278, 9.866, 1.947], [7.815, 9.682, 10.485], [5.776, 7.902, 1.163], [8.814, 2.664, 6.545], [8.916, 0.966, 1.634], [0.427, 2.988, 8.228]]}}, "run_times": ["melt and quench on the learned potential PET-MAD-S 1.6 (with VASP's single points, to correct its pressure), 6 runs (99 to 102 atoms): 7,557 to 8,608 s each on 4 vCPUs (AMD EPYC).", "r²SCAN+rVV10 relaxation in VASP, 6 runs (99 to 102 atoms): 465 to 1,894 s each on 16 vCPUs (AMD EPYC, Intel Xeon).", "r²SCAN response to a field in VASP, 4 runs (99 to 102 atoms): 676 to 1,509 s each on 16 vCPUs (AMD EPYC, Intel Xeon).", "r²SCAN+rVV10 force constants in VASP, 4 runs (99 to 102 atoms): 393 to 797 s each on 16 vCPUs (AMD EPYC, Intel Xeon).", "r²SCAN+rVV10 elastic constants in VASP, 6 runs (99 to 102 atoms): 664 to 1,036 s each on 16 vCPUs (AMD EPYC, Intel Xeon).", "HSE06 levels in VASP, 4 runs (99 to 102 atoms): 161 to 203 s each on 16 vCPUs (AMD EPYC).", "r²SCAN optical spectrum in VASP, 4 runs (99 to 102 atoms): 392 to 840 s each on 16 vCPUs (AMD EPYC, Intel Xeon)."]}